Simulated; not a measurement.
{"formula": "Ba2MgB2S6", "space_group": "C2/m", "property": "Seebeck coefficient against doping and temperature", "of": {"carriers": "holes"}, "method": {"name": "Boltzmann equation at a constant relaxation time, on r²SCAN's bands with spin–orbit coupling", "program": "The DFT code and BoltzTraP2 26.3.1", "known_error": "In our only tests with gaps over 1 eV in r²SCAN, on three oxides and TiCoSb, whose gaps reach 2.2 eV, it fell short of all 14 measured coefficients, typically by a third."}, "notes": ["BoltzTraP2 interpolated the bands from 332 k-points that symmetry leaves distinct, and misses further points near the edges by about 1 meV.", "Each mass is that of one parabolic band with as many holes and the same conductivity or Seebeck coefficient.", "While one sign of carrier conducts, the coefficient depends on how the relaxation time changes with energy, and not on its length. The second set of values has scattering in proportion to the density of states, which in doped crystals missed measurements by more, nearly always falling short, and sometimes had the wrong sign.", "The highest power factor is sought among the dopings of 10¹⁷ to 10²¹ per cm³ that give the coefficient the carriers' own sign, and leave the Fermi level within 0.5 eV of the gap.", "Doping only moves the Fermi level in the static crystal's bands, which is crude at 10²¹ per cm³. Phonon drag and polarons are left out, and whether the crystal can be so doped or so heated isn't calculated.", "The remaining notes are on the crystal's structure and ground state.", "The gap in r²SCAN is typically 20 to 30% too narrow, by our tests."], "caution": "Some of these results are doubtful; see the notes after them.", "structure": {"cell": {"a": 11.452, "b": 6.45, "c": 7.671, "beta": 118.28}, "sites": [["Ba", "4i", 0.2078, 0, 0.7048], ["Mg", "2a", 0, 0, 0], ["B", "4i", 0.4462, 0, 0.2342], ["S", "4i", 0.272, 0, 0.1652], ["S", "8j", 0.0383, 0.2572, 0.2775]], "relaxed_in": "r²SCAN", "starting_structure": "a calculated one from the Alexandria database"}, "values": {"net_doping_per_cm3": [1e+18, 1e+19, 1e+20, 1e+21], "seebeck_coefficient_microvolt_per_K": {"300 K": [585, 387, 193, 46], "600 K": [659, 461, 265, 87], "900 K": [702, 504, 307, 122]}, "seebeck_coefficient_with_scattering_by_density_of_states_microvolt_per_K": {"300 K": [565, 368, 172, 32], "600 K": [630, 432, 235, 57], "900 K": [666, 468, 270, 79]}, "seebeck_coefficient_by_axis_microvolt_per_K": {"best conducting": {"300 K": [582, 384, 188, 44], "600 K": [653, 455, 258, 87], "900 K": [699, 501, 304, 124]}, "second": {"300 K": [592, 395, 203, 49], "600 K": [671, 472, 276, 87], "900 K": [707, 509, 311, 116]}, "third": {"300 K": [601, 403, 209, 58], "600 K": [681, 483, 287, 114], "900 K": [735, 537, 340, 160]}}, "conductivity_over_relaxation_time_1e18_per_ohm_m_s": {"300 K": [0.032, 0.32, 3.2, 30], "600 K": [0.031, 0.31, 3.1, 29], "900 K": [0.029, 0.29, 2.9, 26]}, "conductivity_over_relaxation_time_by_axis_1e18_per_ohm_m_s": {"best conducting": {"300 K": [0.066, 0.66, 6.5, 55], "600 K": [0.061, 0.61, 6.0, 53], "900 K": [0.056, 0.56, 5.6, 49]}, "second": {"300 K": [0.03, 0.3, 3.0, 35], "600 K": [0.032, 0.32, 3.2, 32], "900 K": [0.031, 0.31, 3.1, 29]}, "third": {"300 K": [0.00086, 0.0086, 0.087, 1.1], "600 K": [0.00096, 0.0096, 0.098, 1.1], "900 K": [0.001, 0.01, 0.1, 1.1]}}, "fermi_level_below_the_valence_band_top_eV": {"300 K": [-0.12, -0.06, 0.01, 0.18], "600 K": [-0.28, -0.16, -0.04, 0.17], "900 K": [-0.47, -0.29, -0.1, 0.15]}, "conductivity_mass_in_electron_masses": {"300 K": [0.87, 0.88, 0.88, 0.92], "600 K": [0.9, 0.9, 0.91, 0.98], "900 K": [0.96, 0.96, 0.96, 1.1]}, "seebeck_mass_in_electron_masses": {"300 K": [2.0, 2.0, 1.9, 1.5], "600 K": [1.8, 1.8, 1.8, 1.5], "900 K": [1.7, 1.7, 1.7, 1.5]}, "highest_power_factor_over_relaxation_time_1e10_W_per_m_K2_s": {"300 K": 12, "600 K": 28, "900 K": 42}, "doping_at_that_power_factor_per_cm3": {"300 K": 2e+20, "600 K": 4e+20, "900 K": 5e+20}, "seebeck_coefficient_at_that_power_factor_microvolt_per_K": {"300 K": 151, "600 K": 158, "900 K": 167}, "gap_of_these_bands_eV": 2.15}, "ground_state": {"method": "r²SCAN", "program": "dft", "energy_above_hull_meV_per_atom": 38, "magnetic_order": "none"}, "notes_on_the_results": {"notes": ["The bands have a gap of 2.15 eV, against a gap of 2.16 eV without spin–orbit coupling.", "Within 0.3 eV of their top, the valence bands have maxima at the zone-boundary point k = (0, 0, 0.5) (one valley) and at the zone-boundary point k = (0, 0, 0.5) (one valley, 0.07 eV lower). Here k is in the reciprocal axes of the conventional cell. Valleys with a barrier of under 15 meV between them count as one.", "The values without an axis are for grains of all orientations side by side. In so low a symmetry the axes are the conductivity's principal ones, which are found anew at each doping and temperature. It can conduct under 5% as well along the third as it does at best, so the coefficient there is of little use."]}, "run_times": {"this_property": ["r²SCAN+SOC single point with band energies, 3 runs (11 atoms, 36 k-points): from 15 s (bands at 55 k-points) to 42 s (bands at 169 k-points) on 16 vCPUs, summing to 84 s.", "BoltzTraP2, band interpolation and Boltzmann transport (11 atoms, 9 bands, 332 irreducible k-points): 5 s on 4 vCPUs (AMD EPYC).", "BoltzTraP2, band interpolation and search for valleys (11 atoms, 9 bands, 332 irreducible k-points): 3 s on 4 vCPUs (AMD EPYC).", "Together these used 23 vCPU-minutes."]}}